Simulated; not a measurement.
{"formula": "Ra2LaTaO6", "space_group": "C2/m", "property": "band gap under pressure", "method": {"name": "r²SCAN, from cells of slightly less and more volume with the shape and atoms relaxed, at 0 K", "program": "dft", "known_error": "In our tests of r²SCAN on nine mostly stiff crystals without moments, the gap's dE/d ln V was on average 1.0 eV from the measured one and its dE/dP 7 meV per GPa, though a soft crystal's error per GPa can be many times that."}, "notes": ["The slopes leave out spin–orbit coupling, which can change them.", "The remaining notes are on the crystal's structure and ground state.", "Nearly all the compounds of Ra from which the hull is built are copies of like elements' compounds, so a missing competing phase is likelier than usual.", "In a wide-gap oxide of Ti, V, Nb, Ta, Mo or W, the gap in r²SCAN is typically 0 to 15% below the measured edge of absorption, by our tests."], "caution": "Some of these results are doubtful; see the notes after them.", "values": {"gap_slope_with_pressure_meV_per_GPa": 12.5, "gap_slope_with_log_volume_eV": -1.62, "least_direct_gap_slope_with_log_volume_eV": -3.03, "hydrostatic_bulk_modulus_GPa": 130}, "structure": {"cell": {"a": 10.705, "b": 6.178, "c": 6.212, "beta": 125.33}, "sites": [["Ra", "4i", 0.2493, 0, 0.7479], ["La", "2a", 0, 0, 0], ["Ta", "2d", 0, 0.5, 0.5], ["O", "4i", 0.2725, 0, 0.2321], ["O", "8j", 0.021, 0.271, 0.2943]], "relaxed_in": "r²SCAN", "starting_structure": "a guess, made by putting other elements into another crystal's structure, with its cell estimated from like compounds, by learned potentials and a fit to DFT's volumes"}, "ground_state": {"method": "r²SCAN", "program": "dft", "energy_above_hull_meV_per_atom": 0, "band_gap_eV": 4.03, "band_gap_with_spin_orbit_eV": 4.02, "magnetic_order": "none"}, "notes_on_the_results": {"notes": ["With 2% less and more volume (steps of 0.02 in ln V), and the shape and atoms relaxed, the pressure changes by +2.71 and −2.48 GPa, which is a bulk modulus of 130 GPa. Each 1% of volume changes a by 0.35%, b by 0.36% and c by 0.28%, and the angles too.", "The r²SCAN gap changes by +29 meV when squeezed and by −35 meV when stretched, so dE/d ln V is −1.62 eV and dE/dP is 12.5 meV per GPa.", "The least direct gap changes by +60 meV when squeezed and by −61 meV when stretched, so its dE/d ln V is −3.03 eV and its dE/dP is 23.4 meV per GPa.", "Its elastic constants didn't settle whether the structure is mechanically stable, and these results are for it with its symmetry kept."]}, "run_times": {"this_property": ["r²SCAN relaxation in a fixed cell, 7 runs (10 atoms, 6×6×6 k-mesh): from 12 s (1 step) to 72 s (5 steps) on 16 vCPUs, summing to 4.6 min.", "r²SCAN single point with band energies, 3 runs (10 atoms, 60 k-points): from 26 s (bands at 75 k-points) to 46 s (bands at 74 k-points) on 4 vCPUs (Intel Xeon), summing to 1.9 min.", "Together these used 82 vCPU-minutes."]}}